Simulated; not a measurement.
{"formula": "C14H10BrNS", "space_group": "P-1", "property": "relaxed structure and formation energy", "method": {"name": "r²SCAN+rVV10", "program": "dft", "known_error": "On molecular and organic crystals with hydrogen in our tests, none with a Hubbard U, it put 14 formation energies 0.1 eV per atom below their measured enthalpies, and made volumes 5% too small, on average. Its competing phases and elements may have used any of our builds. Put on one zero, their energies agreed within 0.13 meV per atom in nine of ten, but about one magnetic run in fifty ended in another state."}, "notes": ["A learned potential took the relaxation's first steps, and DFT finished it. No distortion of lower symmetry was looked for, except any that an order of spins or orbitals brings, so the crystal may be unstable against one.", "The hull is built from a list of measured and predicted phases of these elements, in the same method. Most of those were relaxed by a learned potential and then loosely by DFT, which in a few left the potential's cell as it was.", "The formation energy leaves out zero-point energy, which matters with so much hydrogen.", "The cohesive energy is relative to free atoms, and not to free molecules.", "An organic compound can lie far above the hull and still keep, since its bonds change only over high barriers.", "The groups are judged by their atoms' distances, and leave out bonds to metals.", "A label such as C1 counts that element's sites, in the structure's order.", "The formation energy is relative to graphite, H₂ molecules, N₂ molecules, orthorhombic S₈ and solid Br₂.", "Our list of phases has no other structure of this formula, so none was compared.", "In a crystal of molecules, the gap in r²SCAN+rVV10 was typically 35 to 45% narrower than by G₀W₀ in our tests."], "structure": {"cell": {"a": 6.589, "b": 9.152, "c": 9.743, "alpha": 82.27, "beta": 84.64, "gamma": 89.63}, "sites": [["C", "2i", 0.009, 0.1232, 0.2388], ["C", "2i", 0.0092, 0.2136, 0.4578], ["C", "2i", 0.1127, 0.1886, 0.3324], ["C", "2i", 0.1949, 0.8242, 0.5097], ["C", "2i", 0.196, 0.9156, 0.7319], ["C", "2i", 0.2757, 0.4082, 0.9311], ["C", "2i", 0.2857, 0.5141, 0.8147], ["C", "2i", 0.2964, 0.8876, 0.606], ["C", "2i", 0.3094, 0.9806, 0.8375], ["C", "2i", 0.3724, 0.8616, 0.9458], ["C", "2i", 0.3707, 0.5593, 0.2599], ["C", "2i", 0.3814, 0.6662, 0.1435], ["C", "2i", 0.4427, 0.3158, 0.9524], ["C", "2i", 0.4604, 0.5295, 0.7201], ["H", "2i", 0.0927, 0.1044, 0.1416], ["H", "2i", 0.142, 0.3952, 1.0056], ["H", "2i", 0.1573, 0.5863, 0.7957], ["H", "2i", 0.2136, 0.061, 0.886], ["H", "2i", 0.2709, 0.2202, 0.3053], ["H", "2i", 0.2744, 0.8036, 0.4117], ["H", "2i", 0.2355, 0.5453, 0.3329], ["H", "2i", 0.4473, 0.0377, 0.7871], ["H", "2i", 0.4572, 0.9144, 0.583], ["H", "2i", 0.4641, 0.612, 0.6292], ["N", "2i", 0.4534, 0.2045, 0.0618], ["S", "2i", 0.2018, 0.7948, 0.0891], ["Br", "2i", 0.151, 0.3047, 0.5856]], "relaxed_in": "r²SCAN+rVV10", "before_relaxation": {"source": "a measured one from the Crystallography Open Database", "space_group": "P-1", "cell": {"a": 6.634, "b": 9.329, "c": 9.79, "alpha": 82.04, "beta": 85.19, "gamma": 89.17}, "sites": [["C", "2i", 0.0087, 0.1246, 0.2381], ["C", "2i", 0.0097, 0.2117, 0.4567], ["C", "2i", 0.112, 0.1885, 0.3317], ["C", "2i", 0.1908, 0.8267, 0.5111], ["C", "2i", 0.1936, 0.914, 0.7328], ["C", "2i", 0.2766, 0.4078, 0.929], ["C", "2i", 0.2864, 0.5126, 0.8135], ["C", "2i", 0.2921, 0.8887, 0.6073], ["C", "2i", 0.3071, 0.9777, 0.8386], ["C", "2i", 0.3725, 0.8593, 0.947], ["C", "2i", 0.3738, 0.5612, 0.2593], ["C", "2i", 0.3844, 0.667, 0.1432], ["C", "2i", 0.443, 0.3159, 0.9504], ["C", "2i", 0.4592, 0.5276, 0.7206], ["H", "2i", 0.0761, 0.1074, 0.1547], ["H", "2i", 0.1619, 0.3987, 0.9911], ["H", "2i", 0.1764, 0.5738, 0.7976], ["H", "2i", 0.2205, 0.0458, 0.8824], ["H", "2i", 0.2469, 0.2152, 0.3111], ["H", "2i", 0.2569, 0.8115, 0.4267], ["H", "2i", 0.2586, 0.5506, 0.3209], ["H", "2i", 0.425, 0.0296, 0.7925], ["H", "2i", 0.4277, 0.9134, 0.5874], ["H", "2i", 0.462, 0.5987, 0.6438], ["N", "2i", 0.454, 0.2051, 0.0607], ["S", "2i", 0.2044, 0.7946, 0.089], ["Br", "2i", 0.1502, 0.3007, 0.5842]]}}, "values": {"formation_energy_eV_per_atom": 0.02, "energy_above_hull_meV_per_atom": 225, "cohesive_energy_eV_per_atom": 5.19, "band_gap_eV": 3.49, "gap_is_direct": false, "least_direct_gap_eV": 3.51, "density_g_per_cm3": 1.74, "volume_Å3_per_atom": 10.73, "magnetic_order": "none", "covalent_groups_of_non_metals_per_formula_unit": {"C14H10BrNS": 1}, "dimensions_of_bonding": 0, "is_polar": false, "nearest_neighbours_Å": {"C–H": 1.08, "C–N": 1.29, "C–C": 1.39, "C–S": 1.73, "C–Br": 1.9}, "neighbours": {"C1, C3, C4, C6, C7, C8, C11 and C14": "1 H at 1.08 Å and 2 C at 1.39 to 1.40 Å (C–C–C 118 to 121°)", "C2": "2 C at 1.39 Å (121° apart) and 1 Br at 1.90 Å", "C5": "3 C (2 at 1.39 and 1 at 1.51 Å)", "C9": "2 H at 1.09 Å (108° apart) and 2 C at 1.50 and 1.51 Å (C–C–C 111°)", "C10": "1 N at 1.29 Å, 1 C at 1.50 Å (N–C–C 124°) and 1 S at 1.75 Å", "C12": "2 C at 1.39 and 1.41 Å (122° apart) and 1 S at 1.73 Å", "C13": "1 N at 1.38 Å and 2 C at 1.40 and 1.41 Å", "H1, H2, H3, H4, H5, H6, H7, H8, H9 and H10": "1 C at 1.08 to 1.09 Å", "N": "2 C at 1.29 and 1.38 Å (111° apart)", "S": "2 C at 1.73 and 1.75 Å (89° apart)", "Br": "1 C at 1.90 Å"}, "lowest_mixture_of_other_formulas": [{"formula": "C", "share_of_atoms": 0.463}, {"formula": "CH4", "space_group": "I-43m", "share_of_atoms": 0.278, "formation_energy_eV_per_atom": -0.258, "structure_is_from": "the Materials Project"}, {"formula": "NH4Br", "space_group": "P-43m", "share_of_atoms": 0.222, "formation_energy_eV_per_atom": -0.6, "structure_is_from": "the Materials Project"}, {"formula": "S", "share_of_atoms": 0.037}], "energy_above_that_mixture_meV_per_atom": 225}, "measured": ["Measured at 100 K: a = 6.634 Å, b = 9.329 Å, c = 9.790 Å, α = 82.04°, β = 85.19° and γ = 89.17° (Huang et al., Chemical communications (Cambridge, England), 2018; COD 7121181). The relaxed volume is 3.1% smaller. In the measured cell, the relaxed fractional coordinates put every atom but H within 0.05 Å of its measured place, and every H within 0.21 Å. A measured place of H is often rough, above all where it was found with X-rays, which hardly see H and put it too near the atom that it is bonded to."], "notes_on_the_results": {"notes": ["The strongest bonds, judged by their lengths, form separate C₁₄H₁₀NSBr groups, and the shortest contact between those is H–H at 2.13 Å. Between atoms other than H it is C–N at 3.29 Å.", "No moments survive from a start with parallel spins.", "The band gap is indirect, from the zone-boundary point k = (0, 0, 0.5) to Γ. The least direct gap lies at the zone-boundary point k = (0, 0, 0.5). Here k is in the reciprocal axes of the conventional cell."]}, "run_times": {"relaxation_and_ground_state": ["The learned potential PET-MAD, first guess at the structure, which DFT may not use (54 atoms): 38 s on 4 vCPUs (AMD EPYC).", "r²SCAN+rVV10 single point (54 atoms, 18 k-points, spin-polarised): 15 s on 16 vCPUs (AMD EPYC).", "r²SCAN+rVV10 relaxation, 2 runs (54 atoms): 21 s (72 k-points, 2 steps) and 35 s (18 k-points, 13 steps) on 16 vCPUs (AMD EPYC).", "r²SCAN+rVV10 single point with band energies, 3 runs (54 atoms, 18 k-points): from 12 s (bands at 15 k-points) to 26 s (bands at 110 k-points) on 16 vCPUs (AMD EPYC), summing to 52 s.", "Together these used 35 vCPU-minutes."]}}